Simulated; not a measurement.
{"formula": "TiTa4W", "space_group": "C2/m", "property": "optical response and colour of a metal", "method": {"name": "r²SCAN", "program": "dft", "known_error": "In our tests on 21 metals, its reflectance near 633 nm missed the measured one by 4 percentage points in the median, but by 19 to 28 in copper, TiN and AuAl₂, and in an earlier test by 38 in VN."}, "notes": ["The spectrum is that of independent particles, without local fields or spin–orbit coupling. The free electrons' damping isn't calculated, but taken as 0.1 eV. The transitions between bands are smeared by 0.1 eV, and their lifetimes, which would smooth peaks and dips, are left out.", "A reflectance is a flat surface's at normal incidence, and the colour is that of its mirror reflection in daylight. They and ε are means over polarisations. The film is free-standing and has that mean ε, and the sunlight is AM1.5G. The sphere is far smaller than the wavelength, and a value for a range is a mean over photon energy.", "The lowest plasmon is taken as the first energy at which ε₁ rises through zero with an ε₂ under 2, or under 5 if that zero is sharp. The strongest peak of energy loss can lie far higher. Over 8 eV ε₁ often grazes zero, so the plasmon can be many eV wide, and another zero could have counted. Its energy hasn't been tested against measurement."], "structure": {"cell": {"a": 9.79, "b": 4.619, "c": 5.661, "beta": 125.08}, "sites": [["Ti", "2a", 0, 0, 0], ["Ta", "4i", 0.3231, 0, 0.6656], ["Ta", "4i", 0.3403, 0, 0.1798], ["W", "2c", 0, 0, 0.5]], "relaxed_in": "r²SCAN", "starting_structure": "a calculated one from the Alexandria database"}, "values": {"unscreened_plasma_energy_of_free_electrons_eV": 5.27, "least_unscreened_plasma_energy_over_polarisations_eV": 5.0, "polarisation_of_plasmon_and_onset": "in the direction in which the crystal conducts best", "lowest_plasmon_eV": 21.68, "interband_onset_eV": null, "reflectance_percent": {"450 nm": 46, "550 nm": 46, "633 nm": 51, "650 nm": 53}, "permittivity_at_633_nm": {"ε1": -2.8, "ε2": 13}, "interband_ε2": {"0.5 eV": 119, "0.75 eV": 70, "1 eV": 41, "1.25 eV": 23, "1.5 eV": 15, "2 eV": 13, "3 eV": 17, "5 eV": 18}, "plasmonic_quality_−ε1/ε2_at_633_nm": 0.22, "colour_CIELAB": {"L*": 74, "a*": 4, "b*": 1, "C*": 4}, "sunlight_absorbed_by_an_opaque_piece_percent": 35, "daylight_through_a_10_nm_film_percent": 32, "width_of_hyperbolic_range_eV": 0.0, "absorption_of_a_small_sphere_in_water_um2_per_um3": {"400 to 700 nm": 16, "700 to 1350 nm": 4.6}, "mean_interband_ε2_from_800_to_2500_nm": 47}, "ground_state": {"method": "r²SCAN", "program": "dft", "energy_above_hull_meV_per_atom": 42, "magnetic_order": "none"}, "notes_on_the_results": {"notes": ["The free electrons' plasma energy is 5.27 eV (5.6 at 26° from a, 5.1 at 61° from c and 5.0 along b). The plasmon is given for light polarised in the direction in which the crystal conducts best. That polarisation's ε₁ first rises through zero at 2.11 eV, but with an ε₂ of 14 that is too damped to count as a plasmon. The lowest zero that is sharp, or has little loss, is the plasmon at 21.68 eV.", "Up to 8 eV, the mean ε₂ of the transitions between bands has local peaks of 17 at 3.1 eV and 19 at 5.3 eV. For light polarised in the direction in which the crystal conducts best, the ε₂ of the transitions between bands is already over 1 at 0.3 eV, the lowest energy that is looked at, so no onset is given. A clear window, in which it stays under 1 just above the plasmon, is looked for only where the plasmon lies under 5 eV.", "At 633 nm, depending on the polarisation, the reflectance runs from 50 to 53%, a contrast of 3 points.", "The absorption of a small sphere of it in water has no strong, clear peak between 0.5 and 5 eV. The sphere's plasmon needs ε₁ near −3.5 and a small ε₂.", "From 2.11 eV to 2.20 eV, ε₁ is negative for one polarisation and positive for another, and that is the widest of several such stretches. But to count as hyperbolic it has to be larger in size than ε₂ in both, and no such range is 0.05 eV wide. Within that stretch it comes nearest at 2.14 eV, where ε is −0.73 + 14i at 53° from a and 0.75 + 12i along b."]}, "run_times": {"this_property": ["r²SCAN single point with independent-particle optics (6 atoms, 576 k-points, 288-point k-mesh for the optics, 103 bands, k·p interpolation between the k-points): 1.8 min on 4 vCPUs (AMD EPYC)."]}}